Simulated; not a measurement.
{"formula": "Sr2In2O5", "space_group": "C2/m", "property": "surface energy and band edges", "of": {"face": "(1 0 0)", "termination": "O, with SrO at 0.26 Å beneath it as cut"}, "method": {"name": "r²SCAN on a slab, with HSE06 for the band edges that are marked so", "program": "dft", "known_error": "In our tests on ten faces, ionisation energies were on average 0.4 eV off in HSE06 and 0.8 in r²SCAN, and up to 1.1 and 1.7 too low (MgO), and seven faces' affinities 0.3 and 0.4 eV off on average, and up to 0.9 and 1.2; the surface energy is untested."}, "notes": ["The band edges are the crystal's own, and leave out the face's states in the gap.", "The cut breaks 7.2 In–O (2.32 Å) and 7.2 Sr–O (2.45 Å) bonds per nm², for the two new faces together.", "The slab is bare and stoichiometric. A learned potential (PET-OMat) chose its cut and starting positions, from which r²SCAN relaxed it, with its middle held. A reconstruction may have been missed.", "The remaining notes are on the crystal's structure and ground state.", "The gap of an oxide of Zn, Cd, In or tetravalent Sn in r²SCAN is often half the real one."], "caution": "The crystal's structure or ground state is in some doubt; see the notes after the results.", "structure": {"cell": {"a": 11.621, "b": 4.124, "c": 6.694, "beta": 123.84}, "sites": [["Sr", "4i", 0.3756, 0, 0.7252], ["In", "4i", 0.1117, 0, 0.8079], ["O", "2a", 0, 0, 0], ["O", "4i", 0.122, 0, 0.4998], ["O", "4i", 0.3497, 0, 0.0836]], "relaxed_in": "r²SCAN", "starting_structure": "a calculated one from the Alexandria database", "slab": {"atoms": 45, "thickness_A": 24.1, "surface_cell": {"a": 4.12, "b": 6.69, "gamma": 90.0}}}, "values": {"surface_energy_J_per_m2": 0.68, "ionisation_energy_eV": 4.29, "electron_affinity_eV": 2.08, "ionisation_energy_hse06_eV": 4.82, "electron_affinity_hse06_eV": 1.79, "gap_at_face_eV": 1.92, "filled_surface_states_above_valence_top_eV": 0.16, "empty_surface_states_below_conduction_bottom_eV": 0.13, "tensile_surface_stress_averaged_over_directions_N_per_m": 2.2, "outer_atoms_move_out_from_slab_middle_A": {"O": -0.08}}, "ground_state": {"method": "r²SCAN", "program": "dft", "energy_above_hull_meV_per_atom": 87, "magnetic_order": "none"}, "notes_on_the_results": {"notes": ["The remaining notes are on the crystal's structure and ground state.", "Another structure of this formula, a measured one (COD 2002271) in space group Ima2, lies 41 meV per atom below the crystal."]}, "run_times": {"this_property": ["The learned potential PET-OMat, first guess at the structure, which DFT may not use (9 atoms): 7 s on 4 vCPUs (AMD EPYC).", "The learned potential PET-OMat, screening and relaxations of candidate slabs, 3 runs (at most 128 atoms): from 27 s (1 face) to 3.6 min (15 faces) on 16 vCPUs (Intel Xeon), summing to 4.9 min.", "r²SCAN relaxation in a fixed cell, 6 runs (cell with vacuum): from 11 s (45 atoms, 12 k-points, 4 steps) to 52 s (54 atoms, 8 k-points, 6 steps) on 16 vCPUs, summing to 2.8 min.", "r²SCAN single point, 6 runs: from 7 s (9 atoms, 75 k-points) to 49 s (45 atoms, 4 k-points, cell with vacuum) on 4 vCPUs (Intel Xeon), summing to 2.6 min.", "r²SCAN single point, 6 runs (cell with vacuum): from 7 s (45 atoms, 15 k-points) to 28 s (54 atoms, 6 k-points) on 16 vCPUs, summing to 1.7 min.", "r²SCAN single point with band energies, 3 runs (cell with vacuum): from 28 s (72 atoms, 9 k-points, bands at 17 k-points) to 44 s (45 atoms, 15 k-points, bands at 26 k-points) on 16 vCPUs, summing to 1.8 min.", "r²SCAN single point with band energies, 2 runs (9 atoms, bands at 1 k-point): 7 s (45 k-points) and 8 s (72 k-points) on 4 vCPUs (Intel Xeon).", "HSE06 single point with band energies (9 atoms, 72 k-points, bands at 3 k-points): 6 s on 16 vCPUs (AMD EPYC).", "HSE06 single point, 3 runs (cell with vacuum): from 34 s (27 atoms, 6 k-points) to 2.3 min (54 atoms, 6 k-points) on 16 vCPUs (Intel Xeon), summing to 3.8 min.", "Together these used 4.2 vCPU-hours.", "These runs were for 3 cuts of its faces together."]}}